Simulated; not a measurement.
{"fragment": "SiF4", "formula": "SiF4", "face": "NiSi(111)", "about": "Part of a network of reactions for the thermal atomic layer deposition of NiSi on itself. The slab was cut from the crystal at rev-vdW-DF2's lattice (a = 5.156, b = 3.364, c = 5.600 Å), and is 8.2 Å thick, with its lowest 57% of atoms held and Ni and Si outermost. In rev-vdW-DF2 it had the lowest surface energy, by only 1 to 3%, of 39 endings of 9 low-index faces that aren't polar, each in its smallest cell, at chemical potentials midway between those of the film's equilibria with its two neighbouring solids. In rev-vdW-DF2's tests of this slab with Cl, CO and an adatom, a finer k-mesh than the energies' moved an energy of adsorption by up to 0.01 eV (0.8%), a wider cell (where the site was the same) by 0.009 eV (0.7%), and more held layers by 0.03 eV (2.3%), where the percentages are of those energies' mean size.", "method": "Plane-wave PAW DFT. rev-vdW-DF2 made the structures and vibrations, from starts that learned potentials proposed, and r²SCAN+rVV10, optB88-vdW and RPBE are single points on those structures. optB88-vdW is close kin to rev-vdW-DF2, so their agreement shows little, and RPBE has no dispersion, so it binds large fragments too weakly. A star marks what is adsorbed. Each fragment is alone in its cell on a clean face, where a film that grows is crowded and rough. Energies are electronic, with no zero-point energy unless they say so. The slab is Ni42Si48, with its lowest 51 atoms held, in a cell of 1.16 nm² by 27.5 Å, with a dipole correction. Its k-mesh is 2×2 shifted for structures and 3×3 shifted for energies, which are extrapolated from a Gaussian smearing of 0.2 eV. Each energy had a search for lower electronic states. rev-vdW-DF2's also tested for a magnet, and the other methods have spin only where it found one. Free molecules and solids were relaxed in rev-vdW-DF2 too, in cells and meshes of their own, and each method has one cutoff for them and the slab. Atoms count as bonded within 1.22 times the sum of their covalent radii plus 0.1 Å, and hollows of different stacking aren't told apart. Wavenumbers are with the slab held still, so by the reduced mass the stretch of a bond to one of its atoms is too low, by up to about half where that atom is much the lighter.", "search": "The learned potential PET-MAD relaxed 112 starts, which were made by bringing the free molecule down onto the face, so a form that lies behind a barrier isn't among them. It then tried 96 changes to the lowest. Another learned potential relaxed 144 more starts. DFT relaxed 5 of the proposed structures.", "known_errors": ["Against 9 binding energies of H, O and small molecules on Ru, Rh and Ir, derived from measurements, the mean absolute error was 0.33 eV (29% of the mean size) in rev-vdW-DF2, 0.49 (43%) in r²SCAN+rVV10, 0.33 (29%) in optB88-vdW and 0.29 (25%) in RPBE. In rev-vdW-DF2, all of them were too strong. RPBE's error is mostly that of NH₃ and two alkanes, which it binds too weakly or not at all. In rev-vdW-DF2, 7 differences between them of over 0.2 eV (0.61 on average) were 25% off, and 100% had the right sign. So rev-vdW-DF2 missed our pass mark (0.2 eV and 25%, with differences under 50% off and 85% right in sign). Trends between faces are barely tested. No measured case had a halogen, a precursor or a large ligand, or was on Mo or a compound.", "A random 75 early fragments were searched again, about three times as hard and from another seed. In rev-vdW-DF2 that found a state over 0.1 eV lower (3% of a mean formation energy) in 6 of them, by at most 0.8 eV. The larger ones among them had had about 50 to 65 starts on PET-MAD, where later ones have 112."], "adsorption_energy_eV": {"reaction": "SiF4(g) → SiF4*", "rev-vdW-DF2": -0.22, "r²SCAN+rVV10": -0.27, "optB88-vdW": -0.3, "RPBE": 0.09, "range": "0.39 eV, 177% of their mean size (0.08 eV without RPBE)", "signs": "differ, but only by RPBE's"}, "formation_energy_eV": {"reaction": "4 HF(g) + SiH4(g) → SiF4* + 4 H2(g)", "rev-vdW-DF2": -5.37, "r²SCAN+rVV10": -5.8, "optB88-vdW": -5.66, "RPBE": -4.54, "range": "1.26 eV, 24% of their mean size (0.43 eV without RPBE)", "signs": "agree"}, "desorption": {"about": "Whole, by detailed balance with an ideal gas, assuming that every collision sticks with no barrier, on 15 sites a nm². It may react sooner. The adsorbate's atoms vibrate harmonically on a rigid slab, with imaginary modes and those under 50 cm⁻¹ raised to that, which understates the entropy of what is loosely bound.", "°C": [200, 300, 400], "rev-vdW-DF2_zero_point_change_on_adsorbing_eV": 0.02, "free_energy_of_adsorption_at_10_Pa_eV": {"rev-vdW-DF2": [0.85, 1.06, 1.27], "r²SCAN+rVV10": [0.8, 1.01, 1.22], "optB88-vdW": [0.77, 0.98, 1.19]}, "log10_rate_constant_per_s": {"rev-vdW-DF2": [13.0, 13.2, 13.3], "r²SCAN+rVV10": [12.5, 12.8, 12.9], "optB88-vdW": [12.1, 12.5, 12.7], "range": [0.9, 0.7, 0.6]}, "unbound_at_this_structure_or_too_weakly_bound_for_a_rate_in": ["RPBE"]}, "in_rev-vdW-DF2": {"bonded": "no bond to the slab", "bonds_to_the_slab_Å": "none, and the nearest contact is 3.37 Å", "own_bonds_Å": {"F1–Si2": 1.58, "Si2–F3": 1.58, "Si2–F4": 1.57, "Si2–F5": 1.57}, "bader_charge_e": -0.06, "bader_charges_e": {"F1": -0.85, "Si2": 3.31, "F3": -0.85, "F4": -0.83, "F5": -0.84}, "work_function_eV": {"clean": 4.92, "with_it": 4.89}, "largest_move_of_a_slab_atom_Å": 0.01, "wavenumbers_cm-1": "12 16 20 31 37 40 249 250 358 364 366 752 968 979 983", "structure_Å": "F1 0.00 0.00 2.69; Si2 -0.55 -1.25 3.47; F3 0.04 -2.57 2.85; F4 -0.10 -1.15 4.98; F5 -2.12 -1.28 3.40"}, "run_times": ["a search for a fragment's poses with the learned potential PET-MAD (95 atoms): 832 s on 16 vCPUs (AMD EPYC).", "relaxations with a learned potential, and not DFT (95 atoms): 21 s on one shared H100.", "rev-vdW-DF2 relaxation of a slab, 6 runs (90 to 95 atoms): 40 to 390 s each on 16 vCPUs (AMD EPYC).", "rev-vdW-DF2 single point on a slab, with a search for lower electronic states, 3 runs (90 to 95 atoms): 25 to 414 s each on 16 vCPUs (AMD EPYC).", "r²SCAN+rVV10 single point on a slab, with a search for lower electronic states, 2 runs (90 to 95 atoms): 171 to 229 s each on 16 vCPUs (AMD EPYC, Intel Xeon).", "optB88-vdW single point on a slab, with a search for lower electronic states, 2 runs (90 to 95 atoms): 38 to 63 s each on 16 vCPUs (AMD EPYC).", "RPBE single point on a slab, with a search for lower electronic states, 2 runs (90 to 95 atoms): 40 to 78 s each on 16 vCPUs (AMD EPYC).", "rev-vdW-DF2 force constants of an adsorbate by finite differences in the DFT code (95 atoms): 598 s on 16 vCPUs (AMD EPYC)."]}